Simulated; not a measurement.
{"formula": "TeO2", "space_group": "P4_12_12", "property": "a calculation that gave no result", "of": {"calculation": "a search for hops in a learned potential", "settings": {"ion": "O", "by": "interstitial"}}, "method": {"name": "a search for hops in a learned potential, for the crystal as relaxed in r²SCAN", "program": "UPET 0.3.1, and the DFT code"}, "notes": ["The remaining notes are on the crystal's structure and ground state.", "The gap in r²SCAN is typically 20 to 30% too narrow, by our tests."], "caution": "Some of these results are doubtful; see the notes after them.", "structure": {"cell": {"a": 4.845, "c": 7.704}, "sites": [["Te", "4a", 0.0299, 0.0299, 0], ["O", "8b", 0.1389, 0.262, 0.184]], "relaxed_in": "r²SCAN", "starting_structure": "a calculated one from the Materials Project"}, "ground_state": {"method": "r²SCAN", "program": "dft", "energy_above_hull_meV_per_atom": 0, "magnetic_order": "none"}, "notes_on_the_results": {"notes": ["No barrier is given for interstitial O, since the search in the learned potential failed to reach the saddle of a hop that may decide the barrier, and a second search, in PET-OMat, gave no sound path either. So DFT had no sound path to calculate. The search ran in the learned potential PET-MAD, in a supercell of 48 atoms that repeats every 9.7 Å, with the crystal's lattice held. The interstitial and its saddles were then relaxed again in a cell of 288 atoms (17.1 Å), whose energies are given. The potential has no notion of charge. The interstitial can rest in several forms. Form A is at (0.22, 0.20, 0.50), with 1 Te at 1.79 Å and 6 O at 2.53 to 2.81 Å. Form B, which is 0.51 eV higher, is at (0.11, 0.58, 0.50), with 1 Te at 2.10 Å and 1 O at 1.47 Å. Form C, which is 0.52 eV higher, is at (0.08, 0.40, 0.25), with 1 Te at 2.10 Å and 1 O at 1.47 Å. Form D, which is 0.68 eV higher, is at (0.72, 0.24, 0.02), with 1 Te at 2.09 Å and 1 O at 1.43 Å. Energies are counted from the interstitial's lowest form. The interstitial's lowest hops are one from form B to form D, in which 2 atoms move together, by 0.89 and 0.87 Å, with its saddle at 1.13 eV; one from form A to form D, in which 2 atoms move together, by 2.17 and 0.89 Å, at 1.19 eV; one from form D to form D, in which 2 atoms move together, by 2.95 and 0.89 Å, at 2.03 eV in the smaller cell. A saddle that is given only for the smaller cell couldn't be followed into the larger. Of 40 candidate hops, 3 were followed to a saddle. As the potential relaxes them, without DFT, the hops that it followed to a saddle cross the crystal along a, or along a like direction in a separate row at 2.03 eV, which fails a check and may be far off. That figure doesn't count as a value. Halfway along, and roughly relaxed by the potential in the smaller cell, one hop whose saddle wasn't reached lies at 0.68 eV. The search broke down there, so that is no result. The search was then repeated with PET-OMat as the potential. Halfway along, and roughly relaxed by the potential in the smaller cell, one hop whose saddle wasn't reached lies at 0.39 eV. The search broke down there, so that is no result. Every barrier, place, length and energy here, but the perfect crystal's, comes from structures that the learned potential relaxed and DFT didn't. Fixed settings of the search for hops, unless a run says otherwise: BFGS relaxes the defect's forms to 0.015 eV/Å or for 150 steps, whichever comes first. A band starts with 5 to 9 images between its ends, and has springs of 1 eV/Å² and the improved tangent. FIRE moves it to 0.3 eV/Å or for 25 steps, and then, with its top image climbing and looser limits for the others, to 0.04 eV/Å or for 80 steps. A band that passes a resting place is split there. A top image that hasn't settled is then moved on its own, by BFGS. A hop is given up if its ends relax to other places, if over 0.12 eV/Å is left on its top image, or if an atom jumps over 2.2 Å between images. In a larger cell BFGS relaxes each form and saddle to 0.01 eV/Å or for 110 steps, with a saddle kept from moving along its band. Any band still running 120 minutes into the search is stopped, and so is any relaxation at 180 minutes. Within one search, any second potential only recalculates the energies, with no atom moved, and its figures aren't given here.", "In hindsight, the atoms don't move in step in the hop whose moves are 2.95 and 0.89 Å, though they're said to move together. At the top of its path, at least one of them has under a third of the fastest one's pace, for the length of its move.", "The remaining notes are on the crystal's structure and ground state.", "The crystal's relaxation began in space group P2_12_12_1 with 12 atoms in the primitive cell, and ended within 0.03 Å of the higher symmetry of space group P4_12_12."]}, "run_times": {"this_calculation": ["The learned potential PET-MAD, relaxations and nudged elastic bands for an interstitial's hops (49 atoms, at least 3 paths, minima and saddles relaxed again with 289 atoms): 50 min on 16 vCPUs (AMD EPYC).", "The learned potential PET-OMat, relaxations and nudged elastic bands for an interstitial's hops (49 atoms, at least 1 path, minima and saddles relaxed again with 289 atoms): 28 min on 16 vCPUs (AMD EPYC).", "Together these used 21 vCPU-hours."]}}